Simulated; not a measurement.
{"formula": "RuSn2", "space_group": "I4/mcm", "property": "optical response and colour of a metal", "method": {"name": "r²SCAN", "program": "dft", "known_error": "In our tests on 21 metals, its reflectance near 633 nm missed the measured one by 4 percentage points in the median, but by 19 to 28 in copper, TiN and AuAl₂, and in an earlier test by 38 in VN."}, "notes": ["The spectrum is that of independent particles, without local fields or spin–orbit coupling. The free electrons' damping isn't calculated, but taken as 0.1 eV. The transitions between bands are smeared by 0.1 eV, and their lifetimes, which would smooth peaks and dips, are left out.", "A reflectance is a flat surface's at normal incidence, and the colour is that of its mirror reflection in daylight. They and ε are means over polarisations. The film is free-standing and has that mean ε, and the sunlight is AM1.5G. The sphere is far smaller than the wavelength, and a value for a range is a mean over photon energy. The dip is the lowest clear local minimum from 390 to 750 nm, and its place is only rough.", "The lowest plasmon is taken as the first energy at which ε₁ rises through zero with an ε₂ under 2, or under 5 if that zero is sharp. The strongest peak of energy loss can lie far higher. Over 8 eV ε₁ often grazes zero, so the plasmon can be many eV wide, and another zero could have counted. Its energy hasn't been tested against measurement."], "values": {"unscreened_plasma_energy_of_free_electrons_eV": 5.53, "least_unscreened_plasma_energy_over_polarisations_eV": 4.68, "polarisation_of_plasmon_and_onset": "across c", "lowest_plasmon_eV": 16.03, "interband_onset_eV": null, "reflectance_percent": {"450 nm": 41, "550 nm": 38, "633 nm": 44, "650 nm": 47}, "permittivity_at_633_nm": {"ε1": 1.8, "ε2": 8.4}, "dip_in_reflectance": {"wavelength_nm": 570, "reflectance_percent": 37}, "interband_ε2": {"0.5 eV": 32, "0.75 eV": 31, "1 eV": 31, "1.25 eV": 29, "1.5 eV": 13, "2 eV": 8.1, "3 eV": 13, "5 eV": 16}, "colour_CIELAB": {"L*": 69, "a*": 2, "b*": -2, "C*": 3}, "sunlight_absorbed_by_an_opaque_piece_percent": 45, "daylight_through_a_10_nm_film_percent": 40, "width_of_hyperbolic_range_eV": 0.09, "absorption_of_a_small_sphere_in_water_um2_per_um3": {"400 to 700 nm": 14, "700 to 1350 nm": 6.1}, "mean_interband_ε2_from_800_to_2500_nm": 28}, "structure": {"cell": {"a": 6.378, "c": 5.774}, "sites": [["Ru", "4a", 0, 0, 0.25], ["Sn", "8h", 0.1632, 0.6632, 0]], "relaxed_in": "r²SCAN", "starting_structure": "a calculated one from the Materials Project"}, "ground_state": {"method": "r²SCAN", "program": "dft", "energy_above_hull_meV_per_atom": 68, "magnetic_order": "none"}, "notes_on_the_results": {"notes": ["The free electrons' plasma energy is 5.53 eV (5.9 across c and 4.7 along c). The plasmon is given for light polarised across c, where the crystal conducts best. That polarisation's ε₁ first rises through zero at 2.06 eV, but with an ε₂ of 8.8 that is too damped to count as a plasmon. The lowest zero that is sharp, or has little loss, is the plasmon at 16.03 eV.", "Up to 8 eV, the mean ε₂ of the transitions between bands has local peaks of 33 at 0.6 eV and 20 at 4.0 eV. For light polarised across c, the ε₂ of the transitions between bands is already over 1 at 0.3 eV, the lowest energy that is looked at, so no onset is given. A clear window, in which it stays under 1 just above the plasmon, is looked for only where the plasmon lies under 5 eV.", "At 633 nm, by axis, ε is −2.8 + 8.5i across c and 11 + 8.2i along c. Depending on the polarisation, it reflects 48% across c and 35% along c, a contrast of 13 points.", "Between 0.5 and 5 eV, a small sphere of it in water absorbs with its most prominent peak at 1.96 eV, where its cross-section for each volume is 19 μm² per μm³ and ε is −2.8 + 8.5i for the polarisation that absorbs most. By 5 eV that cross-section has risen further, to 34. The sphere's plasmon needs ε₁ near −3.5 and a small ε₂.", "From 1.63 eV to 1.72 eV the crystal is hyperbolic: ε₁ is negative for one polarisation and positive for another, and in both larger in size than ε₂. The loss matters least at 1.69 eV, where ε is −12 + 11i across c and 8.5 + 8.0i along c. Its lower end is set by the positive ε₁, where ε is 7.9 + 7.9i along c. Its upper end is set by the negative ε₁, where ε is −11 + 11i across c."]}, "run_times": {"this_property": ["r²SCAN single point with independent-particle optics (6 atoms, 8×8×8 k-mesh, 45 empty bands): 11 min on 4 vCPUs (Intel Xeon)."]}}